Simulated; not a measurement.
{"series": "A molecule breaks one of a surface atom's bonds (the etchant: HCl; the proton's relay: none; the surface: Si₀.₅Ge₀.₅(100)-(2×1), with one H on each dimer atom; the site: 6; the atom's end groups: H; the atom's bonds to the solid: 3; the kind of bond: one to the solid)", "what_changes": "the bond", "about": "These values are gathered from the members' own records, and the series may have further members that aren't given here. A pair of members is compared in the methods that have both. The methods disagree on it if two put it in opposite orders, each by more than any stated margin, and it's otherwise too close to tell if one is within that margin. Signs are counted likewise. A percentage is null where the mean size is within the margin. Agreement between methods doesn't show that they're right.", "quantities": [{"quantity": "the adsorption energy, in eV", "methods_and_checks": [{"for": ["to *GeH (a dimer bond)"], "about": "Plane-wave PAW DFT on slabs in VASP 6.6.1, with no zero-point terms. A learned potential proposed the structures, r²SCAN+rVV10 converged them, and any other method is a single point on those. Where 17 saddles from the same search were set against experiments, mostly for small molecules on silicon and metals, r²SCAN+rVV10's energy from the gas was off by 0.38 eV on average (70% of their mean size), and too low in 16. Against seven measured activation energies of eliminations from silanes, halodisilanes and germanes in the gas, r²SCAN+rVV10 with zero-point terms was off by 0.18 eV on average (8%), and missed our mark on the changes between like reactions (0.28 eV off, or about 100% of their mean size). On those molecules ωB97M-V (7%) and CCSD(T) (5%) met our marks. The highest step of one atom's removal didn't predict the measured activation energies of eight whole etches of Si and SiO₂, and missed our mark. Three of those, all by halogens or their atoms, had a stage for which no path to a stable product was found, and the other five were off by 0.8 eV on average (about 80%). These checks, and any counts of repeated searches, are from calculations in our DFT code, another code. The quickest 26 of 28 steps that were searched afresh in both codes had the same sort of outcome, though in one a search found only a part of the path. Their r²SCAN+rVV10 barriers and other energies differed by a mean 0.018 eV (under 2%), and by at most 0.05 eV but for two reaction energies (0.13 and 0.28 eV), whose searches probably found different products. The other 2 weren't compared. RPBE has no dispersion term, so can put a state that dispersion binds, as it does a large adsorbed molecule, far too high. The methods' agreement is therefore also counted without it."}, {"for": ["to *Si (a back bond)"], "about": "Plane-wave PAW DFT on slabs in VASP 6.6.1, with no zero-point terms. A learned potential proposed the structures, r²SCAN+rVV10 converged them, and any other method is a single point on those. Where 17 saddles from the same search were set against experiments, mostly for small molecules on silicon and metals, r²SCAN+rVV10's energy from the gas was off by 0.38 eV on average (70% of their mean size), and too low in 16. Against seven measured activation energies of eliminations from silanes, halodisilanes and germanes in the gas, r²SCAN+rVV10 with zero-point terms was off by 0.18 eV on average (8%), and missed our mark on the changes between like reactions (0.28 eV off, or about 100% of their mean size). On those molecules ωB97M-V (7%) and CCSD(T) (5%) met our marks. The highest step of one atom's removal didn't predict the measured activation energies of eight whole etches of Si and SiO₂, and missed our mark. Three of those, all by halogens or their atoms, had a stage for which no path to a stable product was found, and the other five were off by 0.8 eV on average (about 80%). These checks, and any counts of repeated searches, are from calculations in our DFT code, another code. The quickest 26 of 28 steps that were searched afresh in both codes had the same sort of outcome, though in one a search found only a part of the path. Their r²SCAN+rVV10 barriers and other energies differed by a mean 0.018 eV (under 2%), and by at most 0.05 eV but for two reaction energies (0.13 and 0.28 eV), whose searches probably found different products. The other 2 weren't compared. RPBE has no dispersion term, so can put a state that dispersion binds, as it does a large adsorbed molecule, far too high. The methods' agreement is therefore also counted without it. A value “on a cluster” is a hybrid's on the slab, corrected to the named method on a cluster that is cut from it, and so isn't independent of that hybrid's."}], "members": [{"member": "to *GeH (a dimer bond)", "note": "Its own record lists a doubt.", "r²SCAN+rVV10": -0.2, "HSE06-D3(BJ)": -0.25, "rev-vdW-DF2": -0.21, "RPBE": 0.13}, {"member": "to *Si (a back bond)", "note": "Its own record lists a doubt.", "r²SCAN+rVV10": -0.19, "HSE06-D3(BJ)": -0.24, "rev-vdW-DF2": -0.19, "RPBE": 0.15, "ωB97M-V on a cluster": -0.2}], "agreement": {"margin": 0.03, "all methods but RPBE and ωB97M-V on a cluster": {"on_each_member's_sign": {"agree": 2, "disagree": 0}, "on_each_pair's_order": {"agree": 0, "disagree": 0, "too_close_to_tell": 1}}, "all methods": {"on_each_member's_sign": {"agree": 0, "disagree": 2}, "on_each_pair's_order": {"agree": 0, "disagree": 0, "too_close_to_tell": 1}}, "HSE06-D3(BJ) against r²SCAN+rVV10": {"on_each_member's_sign": {"agree": 2, "disagree": 0}, "on_each_pair's_order": {"agree": 0, "disagree": 0, "too_close_to_tell": 1}, "mean_difference": -0.05, "mean_absolute_difference_as_percent_of_the_mean_size": 25.6, "mean_absolute_difference_in_changes_between_members_as_percent_of_their_mean_size": null}, "rev-vdW-DF2 against r²SCAN+rVV10": {"on_each_member's_sign": {"agree": 2, "disagree": 0}, "on_each_pair's_order": {"agree": 0, "disagree": 0, "too_close_to_tell": 1}, "mean_difference": -0.005, "mean_absolute_difference_as_percent_of_the_mean_size": 2.6, "mean_absolute_difference_in_changes_between_members_as_percent_of_their_mean_size": null}, "RPBE against r²SCAN+rVV10": {"on_each_member's_sign": {"agree": 0, "disagree": 2}, "on_each_pair's_order": {"agree": 0, "disagree": 0, "too_close_to_tell": 1}, "mean_difference": 0.335, "mean_absolute_difference_as_percent_of_the_mean_size": 171.8, "mean_absolute_difference_in_changes_between_members_as_percent_of_their_mean_size": null}}}, {"quantity": "the reaction energy, in eV", "methods_and_checks": [{"for": ["to *GeH (a dimer bond)"], "about": "Plane-wave PAW DFT on slabs in VASP 6.6.1, with no zero-point terms. A learned potential proposed the structures, r²SCAN+rVV10 converged them, and any other method is a single point on those. Where 17 saddles from the same search were set against experiments, mostly for small molecules on silicon and metals, r²SCAN+rVV10's energy from the gas was off by 0.38 eV on average (70% of their mean size), and too low in 16. Against seven measured activation energies of eliminations from silanes, halodisilanes and germanes in the gas, r²SCAN+rVV10 with zero-point terms was off by 0.18 eV on average (8%), and missed our mark on the changes between like reactions (0.28 eV off, or about 100% of their mean size). On those molecules ωB97M-V (7%) and CCSD(T) (5%) met our marks. The highest step of one atom's removal didn't predict the measured activation energies of eight whole etches of Si and SiO₂, and missed our mark. Three of those, all by halogens or their atoms, had a stage for which no path to a stable product was found, and the other five were off by 0.8 eV on average (about 80%). These checks, and any counts of repeated searches, are from calculations in our DFT code, another code. The quickest 26 of 28 steps that were searched afresh in both codes had the same sort of outcome, though in one a search found only a part of the path. Their r²SCAN+rVV10 barriers and other energies differed by a mean 0.018 eV (under 2%), and by at most 0.05 eV but for two reaction energies (0.13 and 0.28 eV), whose searches probably found different products. The other 2 weren't compared. RPBE has no dispersion term, so can put a state that dispersion binds, as it does a large adsorbed molecule, far too high. The methods' agreement is therefore also counted without it."}, {"for": ["to *Si (a back bond)"], "about": "Plane-wave PAW DFT on slabs in VASP 6.6.1, with no zero-point terms. A learned potential proposed the structures, r²SCAN+rVV10 converged them, and any other method is a single point on those. Where 17 saddles from the same search were set against experiments, mostly for small molecules on silicon and metals, r²SCAN+rVV10's energy from the gas was off by 0.38 eV on average (70% of their mean size), and too low in 16. Against seven measured activation energies of eliminations from silanes, halodisilanes and germanes in the gas, r²SCAN+rVV10 with zero-point terms was off by 0.18 eV on average (8%), and missed our mark on the changes between like reactions (0.28 eV off, or about 100% of their mean size). On those molecules ωB97M-V (7%) and CCSD(T) (5%) met our marks. The highest step of one atom's removal didn't predict the measured activation energies of eight whole etches of Si and SiO₂, and missed our mark. Three of those, all by halogens or their atoms, had a stage for which no path to a stable product was found, and the other five were off by 0.8 eV on average (about 80%). These checks, and any counts of repeated searches, are from calculations in our DFT code, another code. The quickest 26 of 28 steps that were searched afresh in both codes had the same sort of outcome, though in one a search found only a part of the path. Their r²SCAN+rVV10 barriers and other energies differed by a mean 0.018 eV (under 2%), and by at most 0.05 eV but for two reaction energies (0.13 and 0.28 eV), whose searches probably found different products. The other 2 weren't compared. RPBE has no dispersion term, so can put a state that dispersion binds, as it does a large adsorbed molecule, far too high. The methods' agreement is therefore also counted without it. A value “on a cluster” is a hybrid's on the slab, corrected to the named method on a cluster that is cut from it, and so isn't independent of that hybrid's."}], "members": [{"member": "to *GeH (a dimer bond)", "note": "Its own record lists a doubt.", "r²SCAN+rVV10": -0.88, "HSE06-D3(BJ)": -0.88, "rev-vdW-DF2": -0.84, "RPBE": -0.37}, {"member": "to *Si (a back bond)", "note": "Its own record lists a doubt. It's to the lowest product found, which is at another bond or site than the path. The path's own is -0.14 eV in r²SCAN+rVV10. ", "r²SCAN+rVV10": -0.39, "HSE06-D3(BJ)": -0.34, "rev-vdW-DF2": -0.38, "RPBE": 0.06}], "agreement": {"margin": 0.03, "all methods but RPBE": {"on_each_member's_sign": {"agree": 2, "disagree": 0}, "on_each_pair's_order": {"agree": 1, "disagree": 0}}, "all methods": {"on_each_member's_sign": {"agree": 1, "disagree": 1}, "on_each_pair's_order": {"agree": 1, "disagree": 0}}, "HSE06-D3(BJ) against r²SCAN+rVV10": {"on_each_member's_sign": {"agree": 2, "disagree": 0}, "on_each_pair's_order": {"agree": 1, "disagree": 0}, "mean_difference": 0.025, "mean_absolute_difference_as_percent_of_the_mean_size": 3.9, "mean_absolute_difference_in_changes_between_members_as_percent_of_their_mean_size": 10.2}, "rev-vdW-DF2 against r²SCAN+rVV10": {"on_each_member's_sign": {"agree": 2, "disagree": 0}, "on_each_pair's_order": {"agree": 1, "disagree": 0}, "mean_difference": 0.025, "mean_absolute_difference_as_percent_of_the_mean_size": 3.9, "mean_absolute_difference_in_changes_between_members_as_percent_of_their_mean_size": 6.1}, "RPBE against r²SCAN+rVV10": {"on_each_member's_sign": {"agree": 1, "disagree": 1}, "on_each_pair's_order": {"agree": 1, "disagree": 0}, "mean_difference": 0.48, "mean_absolute_difference_as_percent_of_the_mean_size": 75.6, "mean_absolute_difference_in_changes_between_members_as_percent_of_their_mean_size": 12.2}}}]}